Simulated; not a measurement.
{"formula": "Ba2LaSnS5", "space_group": "Cmc2_1", "property": "Mössbauer parameters", "of": {"nucleus": "119Sn"}, "method": {"name": "r²SCAN+rVV10", "program": "dft", "known_error": "In our tests its isomer shifts missed 27 measured ones by 0.12 mm/s on average, and its splittings were typically a quarter off, and too large for tin(II)."}, "notes": ["The parameters are for atoms at rest. Velocities are for the γ ray of 23.87 keV. The splitting has the sign of eQVzz, for the excited level's tabulated quadrupole moment Q of −132 mb (Stone, IAEA, INDC(NDS)-0833, 2021).", "The isomer shift is against CaSnO₃ or SnO₂, from the density at the nucleus by a straight line that is fitted to the measured shifts of 27 sites. How well it ranks similar crystals hasn't been tested.", "Spin–orbit coupling is left out, which can move the gradients at and beside Sn. In our tests it moved some heavy elements' by next to nothing, and Bi's in Bi₂Se₃ by over half.", "Where the asymmetry is near 1, the signs and Vzz's axis say little."], "structure": {"cell": {"a": 4.508, "b": 17.993, "c": 12.454}, "sites": [["Ba", "4a", 0, 0.1125, 0], ["Ba", "4a", 0, 0.128, 0.3709], ["La", "4a", 0, 0.2121, 0.668], ["Sn", "4a", 0, 0.4561, 0.2331], ["S", "4a", 0, 0.0448, 0.6473], ["S", "4a", 0, 0.2898, 0.0215], ["S", "4a", 0, 0.3198, 0.3167], ["S", "4a", 0, 0.365, 0.6831], ["S", "4a", 0, 0.4952, 0.9155]], "relaxed_in": "r²SCAN+rVV10", "starting_structure": "a calculated one from the Alexandria database"}, "values": {"sites": {"Sn": {"isomer_shift_mm_per_s": 2.48, "quadrupole_splitting_mm_per_s": -1.54, "Vzz_1e21_V_per_m2": 16.7, "asymmetry": 0.84, "Vzz_axis": "towards a neighbouring S"}}}, "ground_state": {"method": "r²SCAN+rVV10", "program": "dft", "energy_above_hull_meV_per_atom": 56, "magnetic_order": "none"}, "notes_on_the_results": {"notes": ["By Löwdin's projections, Sn's valence shell holds 1.46 s and 1.92 p electrons, of which the p orbital along the axis of Vzz holds 0.58 electrons, and the two across it 0.67 each on average. These counts move charge from anions to cations, so they compare only between sites with like neighbours, and to about 0.03 electron. In our tests an imbalance of under 0.2 electron followed the gradient poorly. In a few test crystals an s electron was worth about +3.6 mm/s of shift, and a p electron −0.4."]}, "run_times": {"this_property": ["r²SCAN+rVV10 single point with electric field gradients, 2 runs (18 atoms): 25 s (180 k-points) and 53 s (432 k-points) on 16 vCPUs (AMD EPYC).", "r²SCAN+rVV10 single point (18 atoms, 180 k-points): 51 s on 16 vCPUs (AMD EPYC).", "Together these used 34 vCPU-minutes."]}}